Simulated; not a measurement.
{"material": "amorphous Ta₃₉Nb₃₁Hf₁₈Ge₁₂ oxide", "family": "optical oxide films and glasses", "design": {"base": "Ta", "second": "Ge", "second_percent": 12, "third": "Nb", "third_percent": 31, "fourth": "Hf", "fourth_percent": 18}, "nominal_atomic_percent": {"Ge": 3.58, "Hf": 5.37, "Nb": 9.25, "O": 70.15, "Ta": 11.64}, "method": "One cell of this glass, which learned potentials quenched from the melt and DFT then relaxed. One cell's values scatter about the glass's. Springs kept the hot anions from pairing. So fast a quench leaves more disorder than a real glass has, and the composition may really crystallise or unmix. VASP then calculated the cells in r²SCAN+rVV10 at one k-point, without spin. A cell counts as relaxed if no force is over 0.15 eV/Å. A learned potential proposes how the ions follow a strain or a field, and directions in which it slides are pinned. That can leave one cell's modulus a fifth too high. The moduli are Voigt's averages, an upper bound. Neighbours are counted within 1.32 times the cation's usual distance to its three nearest anions, and their means are over the cations. The mean bond length averages each kind of bond's median. The formation energy is from the elements' crystals and molecules, whose runs had their own cutoff and k-meshes, with no correction. The electrons' responses are plain r²SCAN's. The spectrum is of independent electrons on a finer mesh, with the empty bands raised by HSE06's shift. Tauc's line is fitted where α is 30,000 to 200,000 per cm, and no gap is given where it ends well below the cells' lowest transitions. The index is at 633 nm, from ε∞ in a finite field, with that spectrum's dispersion.", "check_against_measurements": {"summary": "Against measurements on dense films and bulk glasses of oxides and oxynitrides, this method's mean error, and its root-mean-square error in a change, were: density 1% low and 5% (45 cases); Young's modulus 18% low and 21% (29 cases); index 1% high and 3% (34 cases); dielectric constant κ 3% low and 37% (76 cases); Tauc gap 13% low and 23% (31 cases, and 1 with no value). Over amorphous materials of all sorts, they were 1% high and 2% for 50 bond lengths, and 1% high and 13% for 53 coordination numbers. No formation energy or thermal conductivity was compared.", "properties": {"density": {"bar": "met", "least_change_taken_as_resolved": "12%"}, "Young's modulus": {"bar": "missed, with an error in a change of 21% (23% among films), against a bar of 11% and 64% for predicting no change", "least_change_taken_as_resolved": "26%"}, "refractive index": {"bar": "missed, with an error in a change of 4.1% among films, against a bar of 3.5% and 19% for predicting no change", "least_change_taken_as_resolved": "7%"}, "dielectric constant κ": {"bar": "missed, with an error in a change of 37% (45% among films), against a bar of 15% and 90% for predicting no change", "least_change_taken_as_resolved": "57%"}, "Tauc gap": {"bar": "missed, with an error in a change of 23%, against a bar of 9% and 39% for predicting no change", "least_change_taken_as_resolved": "26%"}, "mean bond length": {"bar": "missed, with an error in a change of 2.7% among films, against a bar of 2% and 22% for predicting no change", "least_change_taken_as_resolved": "4%"}, "mean coordination number": {"bar": "missed, with an error in a change of 13% (15% among films), against a bar of 10% and 69% for predicting no change", "least_change_taken_as_resolved": "17%"}}}, "atoms_in_the_cell": {"Ge": 3, "Hf": 5, "Nb": 10, "O": 71, "Ta": 12}, "density_g_per_cm3": 6.514, "youngs_modulus_gpa": 89.846, "mean_coordination": 5.633, "mean_bond_length_angstrom": 1.972, "formation_energy_ev_per_atom": -2.958, "static_dielectric_constant": 18.387, "refractive_index": 2.123, "tauc_gap_ev": 4.405, "bulk_modulus_gpa": 62.802, "shear_modulus_gpa": 35.609, "electronic_dielectric_constant": 4.314, "hse06_gap_between_levels_at_gamma_ev": 4.43, "failures": [], "structure_from_the_learned_potential": {"cubic_cell_side_angstrom": 11.143, "positions_angstrom": {"Ge": [[4.436, 5.097, 8.342], [6.766, 8.045, 10.857], [4.142, 8.034, 9.049]], "Hf": [[10.439, 6.343, 2.488], [4.405, 8.551, 4.303], [5.004, 0.764, 10.619], [3.057, 9.033, 1.423], [0.402, 11.08, 3.007]], "Nb": [[10.961, 9.016, 11.093], [2.111, 2.376, 2.5], [5.133, 0.629, 2.94], [7.912, 10.877, 1.163], [2.451, 10.786, 9.375], [9.077, 4.413, 7.014], [10.205, 7.681, 7.822], [8.221, 8.38, 4.83], [5.402, 10.395, 7.25], [9.368, 2.333, 10.071]], "O": [[7.267, 10.253, 7.386], [9.153, 0.789, 9.015], [4.001, 1.78, 1.99], [9.785, 9.495, 8.006], [5.457, 1.467, 4.498], [7.862, 1.557, 5.696], [9.402, 5.899, 8.079], [6.35, 4.284, 1.756], [3.444, 3.65, 8.613], [1.538, 5.003, 9.973], [7.303, 9.071, 1.04], [3.545, 6.398, 9.128], [3.446, 10.536, 0.095], [1.634, 2.629, 5.739], [0.419, 7.616, 6.612], [0.547, 6.236, 4.179], [9.517, 3.158, 8.272], [7.072, 6.171, 3.253], [8.578, 1.404, 0.375], [4.223, 3.065, 6.22], [8.704, 10.145, 4.979], [9.4, 10.01, 10.882], [5.995, 3.979, 4.599], [5.845, 5.112, 9.383], [10.275, 7.654, 0.995], [6.71, 6.428, 0.441], [5.137, 8.521, 7.721], [11.112, 2.656, 10.611], [2.671, 8.971, 8.935], [2.456, 5.324, 5.783], [10.804, 4.365, 6.132], [4.096, 10.198, 3.009], [4.875, 5.543, 6.738], [9.471, 10.89, 2.339], [4.72, 10.198, 5.584], [4.53, 6.311, 3.917], [3.071, 3.837, 3.812], [7.195, 3.765, 7.112], [0.872, 1.359, 1.574], [2.397, 7.617, 0.215], [10.449, 1.067, 4.289], [4.158, 5.504, 1.009], [8.071, 2.424, 3.195], [1.044, 5.768, 1.635], [2.061, 0.93, 3.688], [9.215, 4.856, 2.296], [2.545, 0.447, 7.557], [5.58, 1.245, 7.319], [0.584, 9.49, 4.358], [0.646, 3.508, 3.268], [1.023, 9.657, 1.446], [6.372, 8.35, 4.635], [9.382, 7.668, 3.578], [7.115, 11.061, 3.065], [5.06, 8.368, 10.517], [0.771, 10.553, 10.001], [2.535, 8.095, 3.229], [2.373, 3.573, 0.74], [5.628, 2.676, 10.584], [8.214, 3.868, 10.526], [1.171, 2.674, 8.297], [2.976, 1.54, 10.058], [6.916, 10.921, 10.196], [4.568, 10.799, 8.978], [7.811, 8.334, 9.499], [11.057, 7.866, 9.575], [3.011, 8.168, 5.707], [8.721, 7.649, 6.43], [4.886, 8.026, 2.057], [8.564, 4.598, 5.052], [6.021, 0.496, 1.163]], "Ta": [[5.557, 6.277, 2.165], [2.664, 2.298, 7.205], [1.388, 7.916, 4.85], [2.355, 5.716, 0.396], [4.209, 4.773, 5.043], [7.773, 4.296, 3.403], [6.475, 4.269, 10.957], [8.638, 0.787, 4.134], [1.752, 3.108, 10.084], [8.29, 10.233, 8.988], [1.082, 4.314, 4.908], [6.236, 2.499, 6.082]]}}, "structure_relaxed_by_dft": {"cubic_cell_side_angstrom": 11.087, "positions_angstrom": {"Ge": [[4.291, 5.124, 8.27], [6.675, 8.041, 10.781], [3.972, 8.092, 8.988]], "Hf": [[10.359, 6.297, 2.416], [4.423, 8.514, 4.18], [4.953, 0.72, 10.79], [2.99, 8.949, 1.387], [0.406, 10.986, 3.095]], "Nb": [[10.914, 9.029, 11.032], [2.169, 2.291, 2.537], [5.155, 0.5, 3.119], [7.889, 10.794, 1.207], [2.423, 10.957, 9.319], [9.105, 4.46, 7.022], [10.156, 7.663, 7.771], [8.185, 8.258, 4.783], [4.993, 10.444, 7.09], [9.31, 2.304, 10.016]], "O": [[6.866, 10.474, 7.493], [8.96, 0.832, 8.925], [3.985, 1.596, 2.012], [9.517, 9.433, 7.864], [5.391, 1.702, 4.425], [7.731, 1.491, 5.77], [9.439, 5.893, 8.188], [6.322, 4.237, 1.713], [3.3, 3.608, 8.501], [1.484, 4.903, 9.871], [7.261, 8.988, 1.072], [3.395, 6.424, 9.063], [3.372, 10.43, 0.107], [1.781, 2.763, 5.95], [0.455, 7.603, 6.588], [0.426, 6.165, 4.126], [9.578, 3.15, 8.175], [7.107, 6.107, 3.172], [8.603, 1.388, 0.404], [4.276, 3.33, 6.189], [8.653, 10.019, 5.109], [9.325, 9.975, 10.829], [6.025, 4.105, 4.608], [5.683, 5.044, 9.312], [10.258, 7.593, 0.911], [6.688, 6.389, 0.357], [4.899, 8.608, 7.586], [0.021, 2.555, 10.445], [2.562, 9.091, 8.884], [2.42, 5.661, 5.507], [10.836, 4.439, 6.168], [3.945, 10.094, 2.914], [4.752, 5.722, 6.715], [9.428, 10.827, 2.415], [4.956, 10.341, 5.211], [4.589, 6.327, 3.809], [3.061, 3.84, 3.851], [7.193, 3.835, 7.125], [0.9, 1.311, 1.64], [2.255, 7.577, 0.141], [10.389, 0.994, 4.406], [4.125, 5.476, 0.946], [8.004, 2.313, 3.234], [1.03, 5.677, 1.597], [2.061, 0.928, 3.811], [9.197, 4.747, 2.214], [3.008, 0.134, 7.134], [5.166, 1.454, 7.168], [0.601, 9.334, 4.32], [0.653, 3.433, 3.323], [0.995, 9.607, 1.511], [6.341, 8.193, 4.643], [9.295, 7.686, 3.426], [7.06, 10.825, 3.209], [4.96, 8.318, 10.433], [0.811, 10.596, 10.07], [2.532, 7.88, 3.176], [2.353, 3.507, 0.708], [5.652, 2.605, 10.52], [8.181, 3.859, 10.384], [1.645, 1.696, 8.471], [3.111, 1.564, 10.324], [6.871, 10.816, 10.327], [4.559, 10.888, 9.036], [7.652, 8.314, 9.377], [11.026, 7.965, 9.458], [3.074, 8.303, 5.628], [8.735, 7.373, 6.292], [4.895, 7.988, 1.973], [8.612, 4.456, 5.012], [6.099, 0.598, 1.356]], "Ta": [[5.586, 6.231, 2.079], [3.043, 2.08, 7.092], [1.458, 7.777, 4.833], [2.313, 5.685, 0.325], [4.192, 4.91, 5.004], [7.792, 4.216, 3.371], [6.43, 4.227, 10.859], [8.577, 0.694, 4.232], [1.812, 3.022, 10.023], [8.078, 10.218, 8.892], [1.117, 4.331, 4.88], [6.233, 2.633, 6.029]]}}, "run_times": ["melt and quench on the learned potential PET-MAD-S 1.6 (with VASP's single points, to correct its pressure), 6 runs (97 to 101 atoms): 11,415 to 12,175 s each on 4 vCPUs (AMD EPYC).", "r²SCAN+rVV10 relaxation in VASP, 6 runs (97 to 101 atoms): 1,094 to 3,963 s each on 16 vCPUs (AMD EPYC, Intel Xeon).", "r²SCAN response to a field in VASP, 4 runs (97 to 101 atoms): 2,271 to 6,665 s each on 16 vCPUs (AMD EPYC).", "r²SCAN+rVV10 force constants in VASP, 4 runs (97 to 101 atoms): 995 to 1,777 s each on 16 vCPUs (AMD EPYC).", "r²SCAN+rVV10 elastic constants in VASP, 3 runs (97 to 101 atoms): 1,827 to 2,662 s each on 16 vCPUs (AMD EPYC, Intel Xeon).", "HSE06 levels in VASP, 4 runs (97 to 101 atoms): 282 to 390 s each on 16 vCPUs (AMD EPYC, Intel Xeon).", "r²SCAN optical spectrum in VASP, 4 runs (97 to 101 atoms): 1,076 to 1,115 s each on 16 vCPUs (AMD EPYC).", "r²SCAN+rVV10 elastic constants in VASP, with no result, 3 runs: 2,156 to 2,669 s each on 16 vCPUs (AMD EPYC)."]}